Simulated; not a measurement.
{"formula": "BaZn2F7", "space_group": "Cmmm", "property": "Bader charges", "method": {"name": "r²SCAN, with Bader's analysis of the density", "program": "our DFT code", "known_error": "In our tests on over 100 crystals, our DFT code's and VASP's mean charges of an element differed by 0.01 e in the median, and by about 0.3 e at most, in perchlorates, where our DFT code's match a calculation with all the electrons."}, "notes": ["Sites are numbered by element in the order of the structure's list, and are given only where an element's atoms differ by 0.05 e or more.", "A Bader charge is not an oxidation state: in a salt it's usually smaller, and in an alloy it also counts how the atoms share the space.", "Our own script averages the atoms' charges, and gives any maximum of the density on a bond between two like atoms of a non-metal or metalloid to those atoms.", "Electrons between the atoms, as in an electride, count as an atom's unless the density has a maximum there.", "The remaining notes are on the crystal's structure and ground state.", "r²SCAN can give a metal moments that are too large, or that the real one lacks, and can choose the wrong order."], "caution": "The crystal's structure or ground state is in some doubt; see the notes after the results.", "structure": {"cell": {"a": 6.426, "b": 10.471, "c": 3.901}, "sites": [["Ba", "2a", 0, 0, 0], ["Zn", "4j", 0, 0.3107, 0.5], ["F", "2c", 0.5, 0, 0.5], ["F", "4i", 0, 0.2959, 0], ["F", "8q", 0.1875, 0.1403, 0.5]], "relaxed_in": "r²SCAN", "starting_structure": "a calculated one from the Alexandria database"}, "values": {"mean_charges_e": {"Ba": 1.76, "Zn": 1.64, "F": -0.72}, "charges_of_unlike_sites_e": {"F1": -0.65, "F2": -0.73, "F3": -0.73}, "mean_basin_volumes_Å3": {"Ba": 24.2, "Zn": 7.7, "F": 13.1}}, "ground_state": {"method": "r²SCAN", "program": "our DFT code", "energy_above_hull_meV_per_atom": 80, "magnetic_order": "ferromagnetic"}, "notes_on_the_results": {"notes": ["The remaining notes are on the crystal's structure and ground state.", "The crystal lies 80 meV per atom above another structure of this formula, one built by analogy with a form of BaZnGaF₇, in space group P2_1/c.", "The crystal's carriers and moments are those of holes in its anions' p bands. A functional without exact exchange spreads such holes too far, and so can a hybrid on the same symmetric structure. A real crystal would probably trap them, on single anions or in bonds between two, and not be a magnetic metal."]}, "run_times": {"this_property": ["Our DFT code, r²SCAN single point with Bader charges (10 atoms, 704 k-points, spin-polarised): 27 s on 16 vCPUs (AMD EPYC)."]}}